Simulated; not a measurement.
{"material": "amorphous SiO₂/largely crystalline HfO₂ with an oxide layer of 50% Ce and 50% Nb", "family": "dipole layers between amorphous silica and largely crystalline hafnia", "design": {"dopant": "Nb", "codopant": "Ce", "share": 50}, "added_cations_1e14_per_cm2": {"Ce": 3.63, "Nb": 3.63}, "method": "Learned potentials made this structure. NEP89 quenched the two films, and PET-MAD relaxed them, and then, with every mass set to 25 u, melted the middle of the stack at 5000 K, held it at 3200 K for 4.5 ps, cooled it to 1400 K in 9 ps and then to 100 K, and relaxed it. r²SCAN at 500 eV (PAW, Γ point, dipole correction) then relaxed it for up to 12 steps, towards 0.12 eV/Å. Atoms tagged 0 stayed where the potentials put them, and those tagged 2 moved as one body. The undoped stacks' and crystalline oxides' values were calculated beforehand in the DFT code, with the same PAW files. A threshold shift is the vacuum step of a blank, which is the same stack with a layer of HfO₂, less this stack's.", "check_against_measurements": "This method missed its check: for six elements, differences between mean shifts were 0.32 V off, where 0.25 was allowed and predicting no change gives 0.44. That supports a large change's direction, and not its size. The other quantities are unchecked. No measured shift was compared for Ce. No measured shift was compared for Nb.", "limits": "There is no silicon channel, gate metal or fixed charge, and the layer was put at the interface by hand. The potentials have no explicit long-range electrostatics. PET-MAD's energies favour large dipoles more than r²SCAN's do, so it probably exaggerates differences between layers. The slab's free faces can set its gap. The melt's height is fixed by an assumed volume for each oxide, which the added thickness mostly repeats.", "note": "This is one small glass. Its step scatters from glass to glass by 0.6 to 1.2 V, depending on the layer, so only the mean of many is a prediction. A state's shares are as the DFT code divides it among the atoms, and another division would give other shares.", "zero_of_the_shifts": "The blank only adds HfO₂ to HfO₂, which should shift nothing, yet its vacuum step lies 0.26 ± 0.05 V from that of the stack with no layer, for an unknown cause. So the zero of these shifts is unsure by about that much, and those from the blank were mostly more negative than the measured ones.", "threshold_shift_of_all_cells_V": {"mean": -0.477, "standard_error": 0.052, "cells": 123, "mean_from_the_stack_with_no_layer": -0.204}, "r2SCAN": {"vacuum_step_hafnia_less_silica_eV": -1.878, "slab_gap_eV": 1.842, "highest_filled_state_shares": {"Si": 0.0, "O": 0.95, "Hf": 0.05, "Nb": 0.0, "Ce": 0.0}, "lowest_empty_state_shares": {"Si": 0.0, "O": 0.03, "Hf": 0.0, "Nb": 0.0, "Ce": 0.96}, "threshold_shift_V": -0.524, "largest_force_left_eV_per_angstrom": 0.049, "dopants": {"Ce": {"effective_coordination_number": 3.99, "oxygen_bond_angstrom": 2.174, "share_of_its_oxygens_on_Si": 0.43, "share_of_its_oxygens_on_Hf": 0.14}, "Nb": {"effective_coordination_number": 4.23, "oxygen_bond_angstrom": 1.9, "share_of_its_oxygens_on_Si": 0.12, "share_of_its_oxygens_on_Hf": 0.53}}, "Si_O_Si_bridges": 44, "oxygens_on_one_Si": 8, "O_O_bonds": 0}, "structure_from_the_learned_potentials": {"cell_angstrom": [10.5, 10.5, 30.0], "elements": "Si O O O O O Si Si Si O O Si O O O O Si O Si O O Si Si O O O Si O O Si O O Si Si O Si O Si O O Si Si Si O O O O O Si O O O O O O O O O Si O O O Si O Si O Si O O O Si O Hf Hf Hf O O O O O O O O O O O O Hf Hf Hf O O Hf Hf Hf O Hf Hf O Hf Hf O O O O O Hf O O O Hf Hf O Hf O O O Hf O Hf O O O O O O O O Hf O O O O O O Hf Hf Hf O Hf O O O O O O O O Nb O O Ce O O Nb O O Ce O O Nb Ce Nb O O O O O O Ce", "tags": "11100010111010010101100000010100011110001100100101010010101101101001010122221122211221111112112221212121112211112111221221111222221221212221112211111111111111111111111111", "positions_angstrom": [[2.849, 1.521, 13.051], [9.188, 8.047, 11.58], [1.409, 1.698, 12.3], [1.648, 9.165, 5.795], [3.771, 7.743, 5.417], [7.476, 1.032, 6.058], [8.703, 3.926, 10.892], [8.667, 5.42, 8.471], [5.262, 7.098, 13.032], [7.555, 3.164, 10.012], [1.018, 3.132, 15.824], [5.131, 8.196, 6.204], [10.424, 0.524, 10.412], [7.151, 5.95, 8.351], [3.136, 3.356, 7.361], [4.261, 8.24, 12.424], [9.757, 3.975, 6.449], [6.687, 7.393, 12.306], [4.71, 3.02, 7.333], [5.52, 3.317, 11.544], [1.775, 4.626, 9.283], [0.182, 9.459, 6.411], [2.316, 7.725, 6.114], [6.136, 0.165, 8.081], [9.752, 8.157, 6.074], [8.655, 4.036, 7.638], [6.038, 0.501, 6.521], [3.561, 2.996, 13.192], [9.465, 2.635, 5.644], [2.316, 5.631, 10.447], [4.958, 1.707, 6.395], [1.26, 6.576, 5.694], [10.224, 6.617, 6.259], [3.677, 9.492, 11.536], [10.1, 3.076, 10.882], [6.062, 2.594, 10.192], [3.804, 0.478, 12.218], [5.891, 5.716, 7.363], [1.317, 1.88, 8.662], [0.708, 3.971, 7.166], [5.976, 10.171, 9.651], [4.307, 4.117, 12.266], [0.189, 0.71, 8.821], [9.818, 6.382, 7.83], [7.665, 9.801, 12.714], [0.458, 9.828, 7.987], [9.933, 0.17, 5.695], [6.192, 1.022, 10.508], [9.016, 1.282, 6.412], [7.407, 5.269, 14.849], [6.062, 6.858, 6.188], [9.006, 5.27, 10.043], [9.345, 1.273, 8.032], [4.539, 5.926, 8.254], [3.216, 6.967, 10.012], [2.402, 7.455, 7.724], [2.093, 9.223, 11.368], [9.585, 5.311, 5.521], [8.819, 0.095, 13.521], [3.268, 4.571, 11.173], [4.741, 8.423, 7.775], [4.503, 9.582, 10.112], [10.468, 1.678, 11.59], [5.104, 2.772, 8.877], [7.66, 8.544, 11.661], [5.697, 9.625, 5.698], [1.774, 3.389, 8.231], [1.218, 6.23, 11.458], [5.662, 4.224, 6.763], [4.886, 5.501, 12.905], [3.788, 7.325, 8.531], [7.062, 9.081, 10.213], [4.444, 4.565, 24.143], [7.944, 9.817, 24.161], [6.194, 1.9, 23.046], [7.944, 0.785, 22.769], [2.83, 7.431, 20.788], [4.461, 2.288, 18.808], [6.196, 8.523, 24.53], [4.445, 3.312, 22.558], [7.948, 8.566, 22.576], [8.673, 3.607, 16.348], [2.577, 0.859, 17.156], [6.192, 5.712, 24.576], [6.191, 0.466, 24.582], [8.135, 0.645, 14.897], [6.102, 2.209, 20.882], [2.929, 6.376, 18.972], [4.488, 8.919, 20.486], [6.22, 6.189, 19.307], [6.172, 7.46, 20.952], [4.444, 0.784, 22.761], [9.679, 6.194, 19.123], [0.851, 3.593, 20.405], [4.444, 9.819, 24.158], [0.944, 0.786, 22.762], [0.944, 4.566, 24.148], [7.916, 3.571, 20.465], [4.446, 8.564, 22.574], [6.185, 0.978, 19.189], [7.943, 4.564, 24.146], [9.774, 1.211, 17.204], [2.694, 0.469, 24.579], [1.65, 8.359, 14.51], [6.306, 9.985, 20.623], [2.483, 4.746, 20.243], [2.696, 7.154, 23.055], [9.691, 3.273, 24.522], [9.64, 4.75, 20.643], [0.304, 4.528, 18.419], [4.389, 3.591, 20.365], [0.966, 8.727, 20.435], [9.697, 8.525, 24.532], [7.98, 8.793, 20.485], [4.512, 5.075, 18.945], [0.89, 2.194, 18.913], [7.945, 6.04, 22.763], [9.693, 1.903, 23.05], [0.984, 7.218, 18.967], [9.696, 7.156, 23.056], [2.696, 5.713, 24.576], [6.825, 8.751, 16.449], [9.686, 9.904, 20.722], [9.747, 7.41, 20.899], [2.678, 2.228, 20.849], [2.695, 3.273, 24.514], [0.94, 3.312, 22.564], [9.695, 0.468, 24.583], [2.694, 1.902, 23.044], [7.944, 3.313, 22.561], [4.653, 7.658, 18.867], [9.694, 5.713, 24.576], [0.946, 6.037, 22.762], [9.334, 6.385, 16.987], [0.944, 8.563, 22.574], [9.722, 0.851, 19.285], [0.944, 9.82, 24.157], [6.195, 7.155, 23.054], [6.193, 3.271, 24.515], [2.654, 0.856, 19.224], [6.216, 4.699, 20.715], [7.852, 4.883, 18.714], [4.446, 6.038, 22.758], [2.694, 8.525, 24.528], [2.672, 9.932, 20.74], [9.236, 1.452, 12.673], [4.427, 10.322, 18.988], [8.056, 10.113, 18.697], [10.406, 3.048, 17.123], [7.978, 2.123, 19.103], [5.196, 7.303, 14.645], [0.675, 8.077, 12.415], [6.344, 0.874, 17.123], [3.298, 6.779, 16.945], [7.866, 5.413, 16.621], [0.94, 10.115, 18.92], [9.736, 2.168, 20.924], [1.18, 9.856, 15.678], [10.224, 9.84, 13.724], [8.233, 4.108, 12.416], [4.829, 7.715, 16.433], [7.531, 3.162, 14.192], [8.013, 10.07, 16.655], [6.207, 6.273, 17.173], [9.629, 9.219, 16.378], [4.179, 9.407, 16.218], [7.961, 7.39, 19.082], [2.694, 0.881, 14.53], [5.781, 2.549, 14.9], [4.391, 1.225, 16.195]]}, "structure_after_r2SCAN": {"cell_angstrom": [10.5, 10.5, 30.0], "elements": "Si O O O O O Si Si Si O O Si O O O O Si O Si O O Si Si O O O Si O O Si O O Si Si O Si O Si O O Si Si Si O O O O O Si O O O O O O O O O Si O O O Si O Si O Si O O O Si O Hf Hf Hf O O O O O O O O O O O O Hf Hf Hf O O Hf Hf Hf O Hf Hf O Hf Hf O O O O O Hf O O O Hf Hf O Hf O O O Hf O Hf O O O O O O O O Hf O O O O O O Hf Hf Hf O Hf O O O O O O O O Nb O O Ce O O Nb O O Ce O O Nb Ce Nb O O O O O O Ce", "tags": "11100010111010010101100000010100011110001100100101010010101101101001010122221122211221111112112221212121112211112111221221111222221221212221112211111111111111111111111111", "positions_angstrom": [[2.865, 1.544, 12.965], [9.22, 8.006, 11.505], [1.42, 1.733, 12.243], [1.648, 9.165, 5.795], [3.771, 7.743, 5.417], [7.476, 1.032, 6.058], [8.741, 3.911, 10.83], [8.667, 5.42, 8.471], [5.3, 7.104, 12.938], [7.585, 3.138, 9.983], [1.274, 3.282, 15.617], [5.131, 8.196, 6.204], [10.432, 0.492, 10.402], [7.151, 5.95, 8.351], [3.136, 3.356, 7.361], [4.285, 8.263, 12.397], [9.757, 3.975, 6.449], [6.706, 7.362, 12.173], [4.71, 3.02, 7.333], [5.58, 3.322, 11.528], [1.75, 4.632, 9.278], [0.182, 9.459, 6.411], [2.316, 7.725, 6.114], [6.136, 0.165, 8.081], [9.752, 8.157, 6.074], [8.655, 4.036, 7.638], [6.038, 0.501, 6.521], [3.573, 3.012, 13.128], [9.465, 2.635, 5.644], [2.348, 5.612, 10.43], [4.958, 1.707, 6.395], [1.26, 6.576, 5.694], [10.224, 6.617, 6.259], [3.677, 9.491, 11.498], [10.136, 3.069, 10.795], [6.086, 2.582, 10.17], [3.811, 0.495, 12.145], [5.891, 5.716, 7.363], [1.317, 1.88, 8.662], [0.708, 3.971, 7.166], [5.986, 10.167, 9.632], [4.347, 4.121, 12.21], [0.189, 0.71, 8.821], [9.818, 6.382, 7.83], [7.707, 9.763, 12.636], [0.458, 9.828, 7.987], [9.933, 0.17, 5.695], [6.204, 1.012, 10.503], [9.016, 1.282, 6.412], [7.465, 5.242, 14.729], [6.062, 6.858, 6.188], [9.023, 5.278, 10.033], [9.345, 1.273, 8.032], [4.539, 5.926, 8.254], [3.22, 6.968, 10.015], [2.402, 7.455, 7.724], [2.097, 9.207, 11.353], [9.585, 5.311, 5.521], [8.871, 0.077, 13.397], [3.347, 4.532, 11.064], [4.741, 8.423, 7.775], [4.514, 9.576, 10.088], [10.492, 1.683, 11.522], [5.104, 2.772, 8.877], [7.696, 8.513, 11.563], [5.697, 9.625, 5.698], [1.774, 3.389, 8.231], [1.283, 6.175, 11.504], [5.662, 4.224, 6.763], [4.87, 5.525, 12.85], [3.788, 7.325, 8.531], [7.095, 9.079, 10.141], [4.689, 4.776, 23.937], [8.189, 10.029, 23.955], [6.438, 2.112, 22.84], [8.189, 0.997, 22.563], [3.064, 7.622, 20.589], [4.693, 2.451, 18.647], [6.44, 8.734, 24.324], [4.69, 3.523, 22.352], [8.192, 8.778, 22.37], [8.923, 3.718, 16.168], [2.782, 1.037, 17.006], [6.436, 5.924, 24.37], [6.435, 0.678, 24.376], [8.214, 0.669, 14.768], [6.359, 2.408, 20.682], [3.137, 6.517, 18.809], [4.726, 9.096, 20.273], [6.447, 6.359, 19.112], [6.397, 7.655, 20.734], [4.689, 0.996, 22.555], [9.923, 6.368, 18.89], [1.079, 3.776, 20.207], [4.688, 10.031, 23.952], [1.188, 0.997, 22.556], [1.188, 4.778, 23.942], [8.164, 3.75, 20.257], [4.691, 8.776, 22.368], [6.415, 1.161, 19.016], [8.187, 4.776, 23.94], [10.062, 1.338, 16.984], [2.938, 0.68, 24.373], [1.704, 8.404, 14.488], [6.536, 10.169, 20.432], [2.713, 4.924, 20.081], [2.94, 7.366, 22.849], [9.935, 3.484, 24.315], [9.872, 4.95, 20.426], [0.557, 4.697, 18.213], [4.631, 3.771, 20.183], [1.199, 8.905, 20.232], [9.942, 8.737, 24.326], [8.218, 8.966, 20.284], [4.74, 5.239, 18.779], [1.135, 2.363, 18.721], [8.189, 6.252, 22.557], [9.938, 2.115, 22.844], [1.212, 7.4, 18.756], [9.94, 7.368, 22.85], [2.94, 5.925, 24.37], [6.901, 8.885, 16.343], [9.924, 10.094, 20.523], [9.987, 7.601, 20.68], [2.918, 2.422, 20.659], [2.94, 3.485, 24.308], [1.184, 3.524, 22.358], [9.94, 0.68, 24.377], [2.939, 2.114, 22.838], [8.188, 3.525, 22.355], [4.864, 7.817, 18.642], [9.938, 5.925, 24.37], [1.19, 6.249, 22.556], [9.52, 6.506, 16.731], [1.189, 8.775, 22.368], [9.964, 1.021, 19.083], [1.188, 10.031, 23.951], [6.439, 7.367, 22.848], [6.437, 3.482, 24.309], [2.905, 1.041, 19.056], [6.474, 4.889, 20.521], [8.075, 5.027, 18.499], [4.69, 6.25, 22.551], [2.939, 8.737, 24.322], [2.911, 10.12, 20.542], [9.249, 1.465, 12.587], [4.669, 10.488, 18.771], [8.274, 10.281, 18.542], [10.676, 3.19, 16.925], [8.232, 2.296, 18.895], [5.347, 7.339, 14.544], [0.691, 8.029, 12.408], [6.579, 1.051, 16.958], [3.448, 6.847, 16.786], [8.054, 5.505, 16.459], [1.18, 10.272, 18.71], [9.984, 2.36, 20.713], [1.313, 9.935, 15.635], [10.274, 9.833, 13.605], [8.314, 4.122, 12.361], [4.967, 7.806, 16.308], [7.681, 3.157, 14.12], [8.129, 10.164, 16.531], [6.405, 6.402, 16.998], [9.742, 9.314, 16.269], [4.256, 9.481, 16.028], [8.199, 7.546, 18.882], [2.703, 0.897, 14.436], [5.844, 2.53, 14.69], [4.573, 1.256, 15.994]]}, "run_times": ["melt and quench of 2 cells with the learned potential PET-MAD, 64 runs (170 atoms): 2,594 to 6,460 s each on 4 vCPUs (AMD EPYC, Intel Xeon).", "r²SCAN relaxation, 128 runs (170 atoms): 470 to 13,228 s each on 16 vCPUs (AMD EPYC, Intel Xeon).", "HSE06 single point, 4 runs (170 atoms): 803 to 1,091 s each on 16 vCPUs (AMD EPYC)."]}